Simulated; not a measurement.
{"property": "core-level binding energies and their shifts (XPS)", "surface": "amorphous Si₃N₄ with 4.3 NH₂ and 4.3 NH per nm²", "species": "WF6 (tungsten hexafluoride), adsorbed whole. Its W is bonded to 2 N of the surface; 1 of its F is bonded to 1 Si of the surface. It accepts 1 hydrogen bond.", "structure_from": "r²SCAN+rVV10 in our DFT code relaxed it, after a search with a learned potential. It's the lowest structure found in which the adsorbate stays whole, and its reactions, which may lead lower, weren't searched for. In that functional it lies at -1.37 eV from the clean slab and the free adsorbate.", "series": ["Core levels after adsorption of compounds of W on amorphous Si₃N₄ with 4.3 NH₂ and 4.3 NH per nm², changing the ligands", "Core levels after adsorption of the compounds MF6 on amorphous Si₃N₄ with 4.3 NH₂ and 4.3 NH per nm², changing the central atom M", "Core levels after adsorption of WF6 on NHx-ended silicon nitride, changing its form and face"], "slab": "The slab was cut from a glass that learned NEP potentials quenched from the melt, and that r²SCAN+rVV10 relaxed to zero stress. Its lower part is held, and the cut bonds there are capped with H. The learned PET-MAD-S 1.6 annealed both the glass and the slab's top, and r²SCAN+rVV10 then chose among several forms. Here its cell has 31 Si, 46 N, 28 H, W and 6 F in all, on 1.16 nm², which makes 0.86 of the added species per nm². This is one patch of 1.2 nm² of one glass, whose sites differ from each other and from other patches'. Its top has tetrahedra that share an edge, which may be unusually reactive. The clean face is metastable, as a rearranged form of a slab of 105 atoms lies about 2.9 eV lower in r²SCAN+rVV10.", "definition": "A binding energy is the energy that takes one electron out of that atom's core shell, with the other electrons relaxed and the nuclei held, as in the main line of an X-ray photoelectron spectrum (XPS). It counts from the clean face's vacuum level, with the substrate's own lines held where they are on the clean face, as spectra are aligned in practice. A measured spectrum counts from the sample's Fermi level, and so lies several eV lower, so it's the distances between the lines here, the substrate's included, that compare with one. A shift is this line less the other, so that a positive one is a higher binding energy. Its initial-state part is the change in the depth of the shell's Kohn–Sham level without a hole, and its final-state part is the rest, which is negative where the hole is better screened. Satellites, multiplets and vibrations are left out.", "method": "Plane-wave PAW DFT in VASP 6.6.1, in r²SCAN, HSE06 and PBEsol, all on that one structure, with a cutoff of 450 eV, real-space projectors, Gaussian smearing of 0.05 eV, the Γ point, and the Coulomb kernel cut off across the vacuum. The PAW files are Si_GW, N_GW, H, W_sv_GW and F. Each energy is the difference of two self-consistent total energies, with and without the hole (ΔSCF). The hole is spherical and has no spin, and the rest of the core is frozen. The runs have no spin. The electron leaves the slab. Our own classical correction turns the thin slab, with a hole in every cell, into a thick solid with one hole. It treats the hole as a charge in a layered dielectric (after Komsa and Pasquarello, Phys. Rev. Lett. 110, 095505, 2013), whose permittivity is the slab's own answer to a field in r²SCAN. With a hole the bands' fillings are held, with few or no empty bands, so VASP's warnings of too few bands and of their order are expected. The energy is minimised until a step gains under 3 meV, or for at most 16 steps (twice, if those still gain over 30), in PBEsol from the ground state's orbitals, and then in each other functional from the last one's. That aims at the state which grows out of the ground state, though where the hole pulls an empty level down, electrons can drift into it. Charges are Bader's, from critic2, and count the hole's own. They're only a rough guide to a shift, since a hole makes its atom's basin swell, and the border between two atoms of one element moves easily. So a species' gain of Bader electrons overstates what the hole draws from the slab, most of all where its atom is bonded to the surface. A bond here is a distance within about 0.4 Å of the sum of two covalent radii.", "scale": "The calculation gives only differences, so each functional is made to match one measured line of each element, which no shift depends on: W 4f7/2 at 31.4 eV from the Fermi level in tungsten (as given by the X-Ray Data Booklet), with HSE06 made to match r²SCAN on a smaller cell of it; F 1s at 694.31 eV in HF gas (as given by Beach, 1985); Si 2p3/2 at 107.1 eV in SiH4 gas (our estimate from the 107.3 eV that Ozaki et al., 2016 give for Si 2p, which we take for the doublet's centre); N 1s at 405.52 eV in NH3 gas (as given by Jana and Herbert, 2023).", "known_errors": "Our lab check was on OH, water and small molecules on oxides, half of them on TiO₂. r²SCAN missed 14 measured shifts between two lines of one element in one sample by 0.30 eV on average, or 11% of their mean size (HSE06 by 0.31 eV and PBEsol by 0.29 eV), and by 1.1 at most, and had the right sign in 14 of the 14 of 0.2 eV or more. It missed 4 distances between lines of unlike elements by 0.34 eV on average, or 0.16% (HSE06 by 0.26 eV and PBEsol by 0.53 eV), and by 0.5 at most. That met our own marks. It had no case like this one, with such a species on this sort of substrate, so these values' errors may be larger. A transition metal's own line in a compound is less sure: r²SCAN missed 6 measured shifts of Ti, Cr, Fe and Co between gases by 0.45 eV on average, or 18% (HSE06 by 0.30 eV). The scale of W is set in a metallic crystal, and carries over to other materials less well. On such scales r²SCAN's binding energies of gases were off from measurements by -0.1 to +0.1 eV for Sn, -1.2 to -0.3 eV for Ti, -1.1 to -0.3 eV for Cr, +0.3 to +0.4 eV for Fe and +0.2 to +0.9 eV for Co (at most 0.3%), and no other element was tested. A distance between such a line and another element's has that error too, and shifts between like compounds should be surer. On the molecules by which we chose the PAW files, r²SCAN's shifts differed on average from those of all-electron PySCF, whose whole core relaxes, by 0.07 eV for W (1%; 4 molecules; 0.03 eV in the final-state part alone), 0.03 eV for F (3%; 8 molecules; 0.01 eV in the final-state part alone), 0.18 eV for Si (7%; 6 molecules; 0.11 eV in the final-state part alone) and 0.04 eV for N (1%; 8 molecules; 0.02 eV in the final-state part alone). In tests on a few insulators and semiconductors, a line moved by 0.03 eV on average and 0.16 at most with the holes twice as far apart, at the same coverage (21 holes, in PBEsol); by 0.03 eV on average and 0.10 at most with a thicker slab (9 holes, in PBEsol); by 0.01 eV on average and 0.08 at most with a finer k-mesh (15 holes, in PBEsol); by 0.03 eV on average and 0.13 at most with a cutoff of 600 eV and exact projectors (9 holes, in r²SCAN). Between our thin slabs of one compound, the distance of the substrate's own lines from each other varies by up to about 0.4 eV (0.7 in SrTiO₃). No shift of a surface species from a free molecule was checked against measurements, and such a one also has the error of the face's vacuum level. The lines are for this coverage, and include the field of the species in the other cells. In three PBEsol tests outside metals, a quarter of the coverage moved a line by 0.14 to 0.37 eV, or 14 to 27% of the species' change to the vacuum level. A line also depends on its structure: bonds 0.02 Å shorter moved one molecule's Hf 4f by 0.22 eV.", "doubts_on_the_structure": ["It counts as whole, but has 1 W–F bond stretched by over 18%, and so has gone part of the way to a reaction."], "substrate": {"about": "Its own lines are of a hole on one atom near the clean slab's middle, which is only 5 Å under its outermost atoms, moved by their initial-state shifts to the mean of that element's atoms there.", "binding_energy_eV": {"Si 2p3/2": {"r²SCAN": 105.23, "HSE06": 105.27, "PBEsol": 105.11}, "N 1s": {"r²SCAN": 401.02, "HSE06": 401.07, "PBEsol": 401.17}}, "standard_deviation_of_those_atoms'_levels_in_r²SCAN_eV": {"Si": 0.29, "N": 0.36}, "electronic_permittivity_in_the_slab's_middle_in_r²SCAN": 4.2, "change_of_the_vacuum_level_from_the_clean_face's_in_r²SCAN_eV": 1.16}, "lines": [{"line": "W 4f7/2", "atom": "W1", "which_is": "W in WF6, bonded to 6 F, and to 2 N of the surface", "atoms_like_it_with_itself": 1, "bond_lengths_ang": {"F": [1.86, 1.87, 1.87, 1.9, 1.91, 2.27], "surface N": [2.18, 2.31]}, "height_over_the_clean_face's_outermost_heavy_atom_ang": 0.7, "binding_energy_eV": {"r²SCAN": null, "HSE06": null, "PBEsol": null}}, {"line": "F 1s", "atom": "F2", "which_is": "F in WF6, bonded to W, and to Si of the surface", "atoms_like_it_with_itself": 1, "bond_lengths_ang": {"W": [2.27], "surface Si": [1.81]}, "height_over_the_clean_face's_outermost_heavy_atom_ang": -0.2, "binding_energy_eV": {"r²SCAN": 689.26, "HSE06": 689.21, "PBEsol": 689.23}, "shifts": [{"from": "free WF6's F bonded to W", "eV": {"r²SCAN": -4.14, "HSE06": -4.24, "PBEsol": -4.11}, "initial-state_part_in_r²SCAN_eV": -2.86, "final-state_part_in_r²SCAN_eV": -1.28}], "in_r²SCAN": {"bader_charge_without_and_with_the_hole_e": [-0.8, -0.06], "species'_gain_of_bader_electrons_with_the_hole": 0.19, "correction_for_the_hole's_images_already_included_eV": 2.44}}, {"line": "F 1s", "atom": "F3", "which_is": "F in WF6, bonded to W", "atoms_like_it_with_itself": 5, "bond_lengths_ang": {"W": [1.87]}, "height_over_the_clean_face's_outermost_heavy_atom_ang": 2.2, "rerun": "So r²SCAN and HSE06 were run again from r²SCAN's own ground state, which stops sooner, with less of that transfer, and those are the values here. Where a transfer is real, the first value may be the better one. PBEsol's correction for the images takes the new dipole too. At first r²SCAN gave 688.97 eV.", "doubt": "Its energy was slow to settle, probably as electrons drifted into a level that the hole pulls down. So every functional's value may include some or all of that transfer, and a measured line may be split, or lie higher. ", "binding_energy_eV": {"r²SCAN": 689.15, "HSE06": 689.23, "PBEsol": 689.1}, "shifts": [{"from": "free WF6's F bonded to W", "eV": {"r²SCAN": -4.24, "HSE06": -4.22, "PBEsol": -4.24}, "initial-state_part_in_r²SCAN_eV": -2.67, "final-state_part_in_r²SCAN_eV": -1.57}], "in_r²SCAN": {"bader_charge_without_and_with_the_hole_e": [-0.59, 0.05], "species'_gain_of_bader_electrons_with_the_hole": 0.41, "range_of_the_like_atoms'_initial-state_shifts_from_this_one_eV": [-0.16, 0.11], "correction_for_the_hole's_images_already_included_eV": 2.69}}, {"line": "Si 2p3/2", "atom": "Si4", "which_is": "surface Si bonded to 4 N, and to F of the species", "atoms_like_it_with_itself": 1, "bond_lengths_ang": {"N": [1.73, 1.78, 1.86, 1.86], "species F": [1.81]}, "height_over_the_clean_face's_outermost_heavy_atom_ang": -1.7, "binding_energy_eV": {"r²SCAN": 105.8, "HSE06": 105.87, "PBEsol": 105.62}, "shifts": [{"from": "the substrate's own line", "eV": {"r²SCAN": 0.56, "HSE06": 0.6, "PBEsol": 0.51}, "initial-state_part_in_r²SCAN_eV": 0.54, "final-state_part_in_r²SCAN_eV": 0.02}], "in_r²SCAN": {"bader_charge_without_and_with_the_hole_e": [3.09, 2.97], "correction_for_the_hole's_images_already_included_eV": 2.29}}, {"line": "N 1s", "atom": "N5", "which_is": "surface N bonded to 3 Si, and to W of the species", "atoms_like_it_with_itself": 1, "bond_lengths_ang": {"Si": [1.8, 1.86, 1.9], "species W": [2.18]}, "height_over_the_clean_face's_outermost_heavy_atom_ang": -1.5, "binding_energy_eV": {"r²SCAN": 402.23, "HSE06": 402.41, "PBEsol": 402.32}, "shifts": [{"from": "the substrate's own line", "eV": {"r²SCAN": 1.21, "HSE06": 1.33, "PBEsol": 1.15}, "initial-state_part_in_r²SCAN_eV": 1.62, "final-state_part_in_r²SCAN_eV": -0.41}], "in_r²SCAN": {"bader_charge_without_and_with_the_hole_e": [-2.07, -1.64], "correction_for_the_hole's_images_already_included_eV": 2.37}}, {"line": "N 1s", "atom": "N6", "which_is": "surface N bonded to 2 H and Si, and to W of the species", "atoms_like_it_with_itself": 1, "bond_lengths_ang": {"H": [1.01, 1.02], "Si": [1.77], "species W": [2.31]}, "height_over_the_clean_face's_outermost_heavy_atom_ang": 0.0, "binding_energy_eV": {"r²SCAN": 403.58, "HSE06": 403.7, "PBEsol": 403.55}, "shifts": [{"from": "the substrate's own line", "eV": {"r²SCAN": 2.56, "HSE06": 2.63, "PBEsol": 2.38}, "initial-state_part_in_r²SCAN_eV": 2.07, "final-state_part_in_r²SCAN_eV": 0.49}], "in_r²SCAN": {"bader_charge_without_and_with_the_hole_e": [-1.54, -1.42], "correction_for_the_hole's_images_already_included_eV": 2.49}}], "agreement_of_the_functionals": {"shifts_whose_sign_they_agree_on": 5, "shifts_whose_sign_they_disagree_on": 0, "their_mean_span": "0.13 eV, or 5% of the shifts' mean size"}, "clean_face's_top_atoms'_binding_energies_in_r²SCAN_eV": ["N bonded to 2 H and Si, 1.0 Å deep: 402.50", "Si bonded to 4 N, 2.6 Å deep: 105.38", "N bonded to H and 2 Si, 2.2 Å deep: 401.38", "N bonded to 3 Si, 3.2 Å deep: 400.43", "N bonded to 3 Si, 3.0 Å deep: 401.13"], "structure": {"about": "In Å, with z along the outward normal. The atoms with lines are numbered, and the rest of the species and the slab's nearest atoms follow.", "cell_ang": [[10.728, 0.0, 0.0], [0.593, 10.854, 0.0], [0.0, 0.0, 22.0]], "atoms": ["W1 0.00 0.00 0.00", "F2 -0.12 -2.07 -0.91", "F3 -0.28 1.07 1.51", "Si4 -1.14 -1.83 -2.38", "N5 -0.42 -0.13 -2.14", "N6 -1.68 1.46 -0.63", "F -1.66 -0.76 0.43", "F 1.76 -0.43 -0.57", "F 0.59 -1.15 1.34", "F 0.81 1.66 -0.49", "H -2.53 1.11 -0.21", "H -1.48 2.39 -0.29", "N -2.58 -2.33 -1.56", "Si -1.51 1.27 -2.39", "N -0.32 -3.08 -3.35", "N -2.32 -1.35 -3.73", "Si 1.07 -0.33 -3.29", "H 2.17 -1.92 -1.97", "H 2.70 2.48 -1.02", "H -2.60 -2.86 -0.70", "Si -3.45 -2.45 -3.04", "N 0.04 -0.45 -4.67", "N 1.93 -1.76 -2.94", "N -0.55 2.55 -2.99", "H 7.11 3.48 -1.13", "Si -1.40 -3.95 -4.40", "N 2.00 1.09 -3.31", "N -3.02 1.19 -3.25", "H 4.50 -0.34 -1.78", "N 3.43 2.70 -1.68", "N -2.99 -3.96 -3.77", "Si 1.34 -3.10 -3.88", "H 5.98 2.27 -0.98", "H 3.89 -2.83 -0.73"]}, "run_times": ["the ground state of a slab in VASP, in PBEsol and then r²SCAN and then HSE06, with its answer to a field (112 atoms): 572 s on 16 vCPUs (AMD EPYC).", "a core hole of a slab in VASP, in PBEsol and then r²SCAN and then HSE06, 6 runs (112 atoms): 465 to 638 s each on 16 vCPUs (AMD EPYC, Intel Xeon).", "a core hole of a slab in VASP, in r²SCAN and then HSE06 (112 atoms): 628 s on 16 vCPUs (AMD EPYC)."]}